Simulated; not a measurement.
{"formula": "Ca4EuO(BO3)3", "space_group": "Cm", "property": "barrier to an ion's migration", "of": {"ion": "Ca", "charge": 2, "mechanism": "vacancy", "path": "the easiest"}, "method": {"name": "r²SCAN in a supercell, on paths from nudged elastic bands in the learned potential PET-OMat", "program": "The DFT code, with UPET 0.3.1 and ASE 3.30 for the paths", "known_error": "For doubly charged ions in magnets we have compared only two barriers with measurements, and r²SCAN+U was within the measured range for Co in CoO, and 0.4 eV above it for Ni in NiO, where half of that came from a saddle that ended in a higher electronic state."}, "notes": ["The barrier is the least energy, above the lowest form of one isolated vacancy, at which the hops that were found join into an endless path. The energy to make the vacancy, its binding to other defects, and zero-point motion are left out.", "The supercell has 54 atoms and repeats every 9.4 Å, with the crystal's lattice held. The vacancy is made by removing Ca²⁺, against a uniform background charge, so no polaron goes with it.", "The potential's own figures and the size corrections come from structures that the learned potential PET-OMat relaxed and DFT didn't. The potential was trained on PBE, and has no notion of charge.", "Each energy has its own size correction, for the strain between the defect and its periodic copies, which the potential finds in a cell of 324 atoms. By a sum over point charges, the charge's interaction with its copies makes the barrier too high by about 0.9 eV divided by the static permittivity, which wasn't calculated.", "An element's sites are numbered in the order in which the structure lists them.", "The search follows a limited number of forms and hops, and can miss a lower path.", "Fixed settings of the search for hops, unless a run says otherwise: BFGS relaxes the defect's forms to 0.015 eV/Å or for 150 steps, whichever comes first. Each hop is first relaxed halfway along, in up to 5 of the roomiest ways past the atoms in between. Only hops that may bear on a barrier, and a few more, get a band, by one of those ways. Another way gets one only if its middle lies below that band's top, so a lower way can be missed. A band starts with 5 to 9 images between its ends, and has springs of 1 eV/Å² and the improved tangent. FIRE moves it to 0.3 eV/Å or for 25 steps, and then, with its top image climbing and looser limits for the others, to 0.04 eV/Å or for 80 steps. A band that passes a resting place is split there. A top image that hasn't settled is then moved on its own, by BFGS. A hop is given up if its ends relax to other places, if over 0.12 eV/Å is left on its top image, or if an atom jumps over 2.2 Å between images. In a larger cell BFGS relaxes each form and saddle to 0.01 eV/Å or for 110 steps, with a saddle kept from moving along its unstable mode, or along its band if none is found. It counts as lost there if its fastest atom's distance to one of its 4 nearest neighbours changes by over 0.3 Å. Any band still running 120 minutes into the search is stopped, and so is any relaxation at 180 minutes.", "Fixed settings of the denser bands in PET-OMat: up to 12 hops that still have no saddle, and may decide the easiest path or the barrier that was asked for, get such bands from two starts, and keep the lower. Those have 7 to 35 images between their ends, whatever number the run has set, and springs of 5 eV/Å². FIRE moves them whole for up to 250 steps, and only then do their top images climb, by BFGS. They are given up 220 minutes into the search, and in this potential the search's other two limits on time are 180 minutes longer than usual.", "Fixed settings of DFT's correction of a hop: it takes up to 10 quasi-Newton steps, which start from the potential's force constants and move no atom over 0.2 Å. They end once the next is predicted to change the energy by under 0.02 eV, or 0.06 after the last that is allowed, and that change is added. A saddle whose first forces reach 0.15 eV/Å (rms) is also tested by a step off it, if any step is left.", "The remaining notes are on the crystal's structure and ground state.", "r²SCAN puts Eu's filled 4f levels too high, which narrows the gap of a compound of divalent Eu or closes it, and its volume can be 5% too small. It also binds trivalent Eu too weakly, by about 0.6 eV for each Eu atom beyond its usual error, in our test against measurement.", "Beside the open 4f shell of trivalent Ce, Eu or Yb, the gap in r²SCAN usually opens at the 4f levels, and was 4 to 8 times too narrow in our tests on five oxides.", "r²SCAN can choose the wrong magnetic order, or give one to a crystal that really has none."], "caution": "The crystal's structure or ground state is in some doubt; see the notes after the results.", "structure": {"cell": {"a": 8.057, "b": 16.033, "c": 3.567, "beta": 101.4}, "sites": [["Ca", "4b", 0, 0.113, 0], ["Ca", "4b", 0.1246, 0.3168, 0.3321], ["Eu", "2a", 0.3587, 0, 0.6734], ["B", "2a", 0.7336, 0, 0.3737], ["B", "4b", 0.3123, 0.194, 0.7569], ["O", "2a", 0.1841, 0, 0.0874], ["O", "2a", 0.5586, 0, 0.2772], ["O", "4b", 0.1552, 0.17, 0.5595], ["O", "4b", 0.3283, 0.2687, 0.9503], ["O", "4b", 0.32, 0.4255, 0.4212], ["O", "4b", 0.4523, 0.1442, 0.756]], "relaxed_in": "r²SCAN", "starting_structure": "a calculated one from the Open Quantum Materials Database"}, "values": {"barrier_eV": 0.75, "path_crosses_the_crystal": "along c", "hops_calculated_in_DFT": [{"between": "Ca2 and Ca2", "length_Å": 3.57, "direction": "along c", "saddle_above_the_lowest_form_eV": 0.75}], "neighbours_of_the_moving_ion": {"at_the_limiting_saddle": "4 O at 2.17 to 2.51 Å, 1 more O at 2.65 Å and 3 B at 2.77 to 3.10 Å", "nearest_other_atom_there": "O at 2.99 Å", "nearest_O_there_had_they_not_moved": "1.66 to 2.95 Å", "nearest_O_when_it_is_on_its_lattice_site": "6 at 2.33 to 2.59 Å"}, "size_correction_in_the_barrier_eV": -0.08, "by_the_learned_potential_alone": {"barrier_eV": 0.73, "energies_along_the_limiting_hop_without_size_correction_eV": [0.0, 0.13, 0.43, 0.67, 0.75, 0.81, 0.54, 0.14, 0.0], "limiting_hop_bows_by_Å": 0.3}}, "ground_state": {"method": "r²SCAN", "program": "dft", "energy_above_hull_meV_per_atom": 0, "magnetic_order": "ferromagnetic", "kind_of_order_is_decided_in_this_method": false}, "notes_on_the_results": {"notes": ["As the potential relaxes it, without DFT, the vacancy is lowest at Ca2. It is 0.46 eV higher at Ca1.", "The supercell's net moment is 18.0 μB with the vacancy at rest, and 18.0 at the saddle. Each was started from one pattern of spins, and other states of the spins or orbitals, which weren't searched, could shift the barrier.", "On the potential's vacancy and saddle, r²SCAN found forces of 0.39 eV/Å (rms). Relaxing them in r²SCAN moved atoms by up to 0.12 Å. That took 2 steps for the vacancy and 2 steps for the saddle.", "Of 10 candidate hops, the potential has a finished band for 6. With no correction for the cell's size, it has the limiting hop's top at 0.81 eV. The lowest hops that this calculation left to the potential are one from Ca2 to Ca1, of 3.55 Å, with its top at 0.75 eV; one from Ca2 to Ca1, of 3.64 Å, at 1.46 eV; another from Ca2 to Ca1, of 3.64 Å, at 1.46 eV. Those with no finished band include one from Ca2 to Ca1, of 4.28 Å, whose roughly relaxed middle lies at 2.45 eV.", "Joining hops into one network in all three directions takes 1.59 eV without a size correction, by a calculation that rests partly on structures which only the potential relaxed.", "To the potential this lattice is squeezed, with a mean pressure of 3.8 GPa, which can shift its own values. The cells of the vacancy and the saddle may have ended in different states of their partly filled f shells, which would shift the barrier. PET-OMat takes no spins as input, and learned mostly from parallel ones.", "In the supercell the potential has 0.81 eV for the saddle that limits its own easiest path, and on the same structures, with no atom moved, a second potential, MACE-MPA-0, has 0.67 eV.", "The remaining notes are on the crystal's structure and ground state.", "Its Eu has a moment of about 6 μB, which marks it as trivalent, or nearly so. The real trivalent ion has no moment in its ground state, since its orbital moment, which is left out here, cancels its spin. r²SCAN also puts its one empty majority-spin 4f level at or just above the Fermi level, which closes any real gap or makes it far too narrow.", "The magnetic order is undecided, since the lowest states are too close to rank with confidence."]}, "run_times": {"this_property": ["The learned potential PET-OMat, relaxations and nudged elastic bands for a vacancy's hops, then single points of the smaller cell in MACE-MPA-0 (53 atoms, at least 6 paths, minima and saddles relaxed again with 323 atoms): 8.4 min on 16 vCPUs (AMD EPYC).", "The learned potential PET-OMat, finite-difference Hessian to precondition DFT's steps, 2 runs (53 atoms): 40 to 42 s each on 4 vCPUs (AMD EPYC).", "r²SCAN single point, 7 runs (53 atoms, 6 k-points, spin-polarised, charged cell): 15 to 24 s each on 16 vCPUs, summing to 2.3 min.", "Together these used 2.9 vCPU-hours."]}}